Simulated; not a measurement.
{"formula": "SnO2", "crystal": "SnO2", "space_group": "P4_2/mnm", "property": "how much a point defect lowers the lattice thermal conductivity", "of": {"defect": "a vacancy on Sn's site", "site": "2a (0, 0, 0)", "charge": -4, "unpaired_electrons": 0, "masses_amu": {"Sn": 118.7}, "1e20_per_cm3_as_percent_of_the_atoms": 0.12}, "series": ["Defects on Sn's site in SnO2, at a charge of −4, as scatterers of heat", "A vacancy on Sn's site in SnO2, at each charge, as a scatterer of heat", "A vacancy on Sn's site in different crystals, at a charge of −4, as a scatterer of heat"], "method": {"programs": "VASP 6.6.1 for the forces, phono3py 4.13 for three-phonon scattering and the Boltzmann equation, FourPhonon 1.3 for four-phonon scattering, and our own scripts for the sum over the three lowest branches, isotope scattering (by Tamura's formula), relaxations, force constants and T-matrix", "steps": ["The defect was relaxed in r²SCAN from only 3 starting structures, which ended within 0.01 eV of each other, and the lowest was kept, so a lower structure may have been missed. Its charge and spin were chosen to give a closed shell, and we haven't checked that this charge is the stable one at any Fermi level.", "It was relaxed in r²SCAN in supercells of 72 and 192 sites, and from r²SCAN's structure in HSE06 and in PBEsol in 72, each at that method's own lattice constants, in a uniform background charge. Its distances and stretching constants are given for the large supercell in r²SCAN, and for the small one in the other two.", "In each of those, force constants were calculated for the first neighbours of the vacant site, and for any far-moved or spin-bearing atoms and their neighbours, by moves of ±0.02 Å, with symmetry used for equivalent atoms. In r²SCAN's small supercell that was done for the nearest 8 atoms, out to about the second neighbours, and every method takes the outer ones' part from there. HSE06 and PBEsol take the change from the small supercell to the large one from r²SCAN. Further out, to about 9 Å, the change in the force constants comes from the defect's strain and the pure crystal's third-order constants.", "Each phonon's rate of scattering is the T-matrix's, which holds to all orders for one defect in an endless crystal (after Mingo and others, 2010). It's averaged over the defect's orientations, multiplied by the concentration, and added to the phonon's other rates. A rate that is given for a frequency is a weighted mean over the phonons within about 12% of it, each scaled to it as the fourth power (or within about 20% and as the square, for the pure crystal's). So near a sharp resonance it can be far from the rate at that very frequency. Mass and bonds interfere, so their separate parts don't add up to the whole. A resonance here is a frequency at which one scattering channel's phase shift rises through an odd multiple of π/2, where that channel scatters as strongly as it can. It may be sharp or very broad, and is counted only if the shift goes on by at least 0.1π before it falls back. The shifts are found with the crystal's spectrum smoothed over about 0.2% of its highest frequency, so a resonance that needs a sharper feature of that spectrum, such as a flat band's edge, isn't counted. In 200 tests on coarser grids of frequencies and wavevectors, 96% gave the same result within 3%. In the others the lowest resonance moved by up to 60%, or was found on only one grid.", "The pure crystal was relaxed in each method, at 0 K and with no thermal expansion. HSE06's was relaxed in r²SCAN with the hybrid's change in the forces and stress added, as found in a supercell of 72 atoms.", "Its harmonic force constants come from moving each atom by ±0.02 Å, in r²SCAN in a supercell of 192 atoms. HSE06's and PBEsol's are those, plus the method's own difference from r²SCAN in 72 atoms. Each supercell has one k-point, away from Γ, and a cutoff of 420 eV. The dipoles' long-range part has VASP's Born charges in PBEsol, and the electronic permittivity in r²SCAN from our DFT code. It's multiplied by 1.06 in HSE06 and 0.89 in PBEsol, as fitted to their distant force constants.", "Its third- and fourth-order constants were fitted to the forces in small, randomly shaken supercells, in r²SCAN and in PBEsol. HSE06 has no fit of its own. It takes r²SCAN's, with the third order multiplied by 1.00, the ratio of the two methods' cubic forces in one shaken supercell.", "The conductivity is the lattice's alone, with three-phonon, four-phonon and natural isotope scattering, and is a mean over directions unless one is named. Relaxation times were summed over a mesh of 7,225 wavevectors, except in the three lowest branches, which our own script summed over 6,000 distinct ones that crowd towards Γ. There the three- and four-phonon rates are interpolated, with the three-phonon ones near Γ calculated on meshes two and four times as fine. For longer waves than were calculated, both are taken to fall as the square of the frequency. What the full solution of the Boltzmann equation adds to the relaxation times' result was taken from a mesh of 1,053 wavevectors, and the tunnelling between branches was added."], "known_error": "This method missed our pass mark against measurements at 300 K. For 11 impurities that give few free carriers, r²SCAN's added thermal resistivity is typically off by a factor of 1.6, either way, where the mark was 1.5. The worst three are off by 2.5 to 3, and the conductivity itself typically by 22%. Of 21 pairs of their samples that differ clearly, 15 are in the right order. A twelfth impurity gave no result. No oxide is in that check. It's much worse for dopants that give free carriers. For five in Si, 3C-SiC and GaN, the measured added resistivity is typically four times r²SCAN's, and can be far more, probably because the carriers' own scattering is left out. So these values aren't those of a crystal with that many free carriers. The change in the force constants is cut off beyond the nearest atoms, in every method alike. Against r²SCAN's own forces for a frozen sound wave, on ten dopants, that put the bonds' part of the scattering off by about 10% in the middle of the acoustic band, and by a typical factor of 1.5 (2.7 at worst) at the lowest frequencies tested, either way. Against published calculations of 12 defects, r²SCAN's added resistivity is within 40% for nine. For three shallow dopants it's about two to four times smaller than theirs, which we haven't explained."}, "results": {"r²SCAN": {"mean_conductivity_at_300_K_without_free_carriers_W_per_m_K": {"pure": 47.4, "1e17 per cm³": 47.3, "1e18 per cm³": 46.7, "1e19 per cm³": 41.9, "1e20 per cm³": 24.5, "1e21 per cm³": 8.73}, "defects_per_cm3_that_lower_it_by": {"a tenth": 8.4e+18, "half": 1.1e+20}, "with_1e20_defects_per_cm3": {"fall_at_300_K_percent": 48, "added_thermal_resistivity_at_300_K_m_K_per_kW": 20, "other_conductivities_W_per_m_K": {"across c, at 300 K": {"pure": 41.5, "with_defects": 22.2}, "along c, at 300 K": {"pure": 59.2, "with_defects": 29.1}, "at 200 K": {"pure": 80.8, "with_defects": 33.0}, "at 400 K": {"pure": 33.2, "with_defects": 19.7}, "at 600 K": {"pure": 20.8, "with_defects": 14.4}, "with boundaries that limit free paths to 20 nm, at 300 K": {"pure": 12.1, "with_defects": 8.21}, "with boundaries that limit free paths to 100 nm, at 300 K": {"pure": 23.9, "with_defects": 12.7}, "with boundaries that limit free paths to 1000 nm, at 300 K": {"pure": 37.8, "with_defects": 18.0}}, "below_which_half_of_the_heat_is_carried_by_relaxation_times_at_300_K": {"frequency_THz": {"pure": 3.1}, "free_path_nm": {"pure": 80}}, "mean_scattering_rates_of_phonons_at_300_K_per_ns": {"1.5 THz": {"by_the_defects": 8.2, "in_the_pure_crystal": 15}, "2 THz": {"by_the_defects": 33, "in_the_pure_crystal": 26}, "3 THz": {"by_the_defects": 140, "in_the_pure_crystal": 52}, "4 THz": {"by_the_defects": 160, "in_the_pure_crystal": 90}, "6 THz": {"by_the_defects": 230, "in_the_pure_crystal": 170}, "8 THz": {"by_the_defects": 140, "in_the_pure_crystal": 230}}}, "lowest_resonance": {"frequency_THz": 2.5}, "the_neighbours_of_the_empty_site": [{"to": "2 O", "distance_Å": 2.12}, {"to": "4 O", "distance_Å": 2.23}], "Sn's_neighbours_in_the_pure_crystal": [{"to": "6 O", "distance_Å": 2.07, "stretching_constant_eV_per_Å2": 7.8}]}, "HSE06": {"mean_conductivity_at_300_K_without_free_carriers_W_per_m_K": {"pure": 47.9, "1e17 per cm³": 47.9, "1e18 per cm³": 47.3, "1e19 per cm³": 42.5, "1e20 per cm³": 25.0, "1e21 per cm³": 8.96}, "defects_per_cm3_that_lower_it_by": {"a tenth": 8.5e+18, "half": 1.1e+20}, "with_1e20_defects_per_cm3": {"fall_at_300_K_percent": 48, "added_thermal_resistivity_at_300_K_m_K_per_kW": 19, "other_conductivities_W_per_m_K": {"across c, at 300 K": {"pure": 41.7, "with_defects": 22.6}, "along c, at 300 K": {"pure": 60.4, "with_defects": 29.9}, "at 200 K": {"pure": 82.1, "with_defects": 33.7}, "at 400 K": {"pure": 33.6, "with_defects": 20.1}, "at 600 K": {"pure": 21.0, "with_defects": 14.6}, "with boundaries that limit free paths to 20 nm, at 300 K": {"pure": 12.4, "with_defects": 8.44}, "with boundaries that limit free paths to 100 nm, at 300 K": {"pure": 24.1, "with_defects": 13.0}, "with boundaries that limit free paths to 1000 nm, at 300 K": {"pure": 38.1, "with_defects": 18.4}}, "below_which_half_of_the_heat_is_carried_by_relaxation_times_at_300_K": {"frequency_THz": {"pure": 3.1}, "free_path_nm": {"pure": 83}}, "mean_scattering_rates_of_phonons_at_300_K_per_ns": {"1.5 THz": {"by_the_defects": 8.0, "in_the_pure_crystal": 14}, "2 THz": {"by_the_defects": 32, "in_the_pure_crystal": 25}, "3 THz": {"by_the_defects": 130, "in_the_pure_crystal": 51}, "4 THz": {"by_the_defects": 140, "in_the_pure_crystal": 90}, "6 THz": {"by_the_defects": 240, "in_the_pure_crystal": 170}, "8 THz": {"by_the_defects": 140, "in_the_pure_crystal": 220}}}, "lowest_resonance": {"frequency_THz": 2.6}, "the_neighbours_of_the_empty_site": [{"to": "2 O", "distance_Å": 2.13}, {"to": "4 O", "distance_Å": 2.26}], "Sn's_neighbours_in_the_pure_crystal": [{"to": "6 O", "distance_Å": 2.06, "stretching_constant_eV_per_Å2": 7.6}]}, "PBEsol": {"mean_conductivity_at_300_K_without_free_carriers_W_per_m_K": {"pure": 38.6, "1e17 per cm³": 38.6, "1e18 per cm³": 38.1, "1e19 per cm³": 34.3, "1e20 per cm³": 20.3, "1e21 per cm³": 7.37}, "defects_per_cm3_that_lower_it_by": {"a tenth": 8.8e+18, "half": 1.2e+20}, "with_1e20_defects_per_cm3": {"fall_at_300_K_percent": 47, "added_thermal_resistivity_at_300_K_m_K_per_kW": 23, "other_conductivities_W_per_m_K": {"across c, at 300 K": {"pure": 33.7, "with_defects": 18.4}, "along c, at 300 K": {"pure": 48.3, "with_defects": 24.2}, "at 200 K": {"pure": 65.4, "with_defects": 27.3}, "at 400 K": {"pure": 27.1, "with_defects": 16.4}, "at 600 K": {"pure": 16.9, "with_defects": 11.9}, "with boundaries that limit free paths to 20 nm, at 300 K": {"pure": 10.9, "with_defects": 7.37}, "with boundaries that limit free paths to 100 nm, at 300 K": {"pure": 20.7, "with_defects": 11.1}, "with boundaries that limit free paths to 1000 nm, at 300 K": {"pure": 31.4, "with_defects": 15.3}}, "below_which_half_of_the_heat_is_carried_by_relaxation_times_at_300_K": {"frequency_THz": {"pure": 3.0}, "free_path_nm": {"pure": 68}}, "mean_scattering_rates_of_phonons_at_300_K_per_ns": {"1.5 THz": {"by_the_defects": 12, "in_the_pure_crystal": 19}, "2 THz": {"by_the_defects": 61, "in_the_pure_crystal": 33}, "3 THz": {"by_the_defects": 140, "in_the_pure_crystal": 65}, "4 THz": {"by_the_defects": 210, "in_the_pure_crystal": 110}, "6 THz": {"by_the_defects": 170, "in_the_pure_crystal": 170}, "8 THz": {"by_the_defects": 150, "in_the_pure_crystal": 310}}}, "lowest_resonance": {"frequency_THz": 2.2}, "the_neighbours_of_the_empty_site": [{"to": "2 O", "distance_Å": 2.11}, {"to": "4 O", "distance_Å": 2.23}], "Sn's_neighbours_in_the_pure_crystal": [{"to": "6 O", "distance_Å": 2.07, "stretching_constant_eV_per_Å2": 7.3}]}}, "agreement": "At 300 K, 1e20 of these defects per cm³ lower the mean conductivity by 48% in r²SCAN, 48% in HSE06 and 47% in PBEsol. So the methods roughly agree on the added resistivity, whose largest value is 1.22 times the smallest. The lowest resonance is at 2.5 THz in r²SCAN, 2.6 THz in HSE06 and 2.2 THz in PBEsol.", "structure": {"host": {"cell_in_Å": {"r²SCAN": {"a": 4.765, "c": 3.207}, "HSE06": {"a": 4.756, "c": 3.194}, "PBEsol": {"a": 4.772, "c": 3.216}}, "sites_in_r²SCAN": [["Sn", "2a", 0.0, 0.0, 0.0], ["O", "4f", 0.3058, 0.3058, 0.0]], "starting_structure": "a measured one from the Crystallography Open Database"}, "nearby_atoms_in_r²SCAN_in_Å_from_the_empty_site_with_x_along_a_and_y_in_the_plane_of_a_and_b": [["O", 1.5, 1.5, 0.0], ["O", -1.5, -1.5, 0.0], ["O", 1.0, -1.01, 1.72], ["O", -1.0, 1.0, 1.72], ["O", 1.0, -1.0, -1.72], ["O", -1.0, 1.01, -1.72], ["Sn", 0.0, 0.0, 3.05], ["Sn", 0.0, 0.0, -3.05]]}, "notes": {"on all the methods": ["These values are for this defect alone, spread at random, with no clusters or precipitates. The higher concentrations may be far more than the crystal can dissolve.", "A charged defect comes with free carriers or with other defects that balance its charge, and their own scattering is left out, as is any heat that carriers conduct. For a shallow dopant, the free carriers can scatter more than the dopant does.", "The charge's pull on the ions is included only within the supercell. In 16 tests in r²SCAN, carrying it on to 11 Å by Coulomb's law typically raised the added resistivity by about 10% (from −4 to +21%), so it's probably a little low here, unless other charges screen that pull. The rates at the lowest frequencies typically rose by half, and at most nearly threefold, while some others fell. In 56 more tests it moved the lowest resonance by over 10% in about a tenth, and at most by a factor of two.", "Spin–orbit coupling is left out.", "In r²SCAN, the added resistivity at 1e20 per cm³ changes by 2.3% without the finest mesh of wavevectors, by relaxation times, and by 16% if the second neighbours' own force constants come from the strain alone. So the change in the bonds reaches far, and some of it probably lies beyond the atoms that were moved.", "The pure crystal's own force constants and scattering rates were calculated once beforehand, in 563 core-hours, which the runs below leave out.", "VASP prints its BRMIX warning once in a charged cell's first, rough run, since that starts from neutral atoms' density. That one is harmless."]}, "run_times": ["r²SCAN relaxation in VASP, 3 runs (71 atoms): 890 to 1,118 s each on 16 vCPUs (AMD EPYC).", "r²SCAN force constants in VASP (71 atoms): 1,623 s on 16 vCPUs (Intel Xeon).", "the change in the force constants, and the supercell's stability, 4 runs: 2 s each on 4 vCPUs (AMD EPYC, Intel Xeon).", "r²SCAN relaxation in VASP, 2 runs (191 atoms): 751 to 2,187 s each on 32 vCPUs (AMD EPYC, Intel Xeon).", "r²SCAN force constants in VASP, 2 runs (191 atoms): 3,910 to 4,671 s each on 32 vCPUs (AMD EPYC).", "the T-matrix, and the Boltzmann equation in phono3py, 3 runs: 212 to 296 s each on 16 vCPUs (AMD EPYC, Intel Xeon).", "the scattering's phase shifts, for any resonances, 3 runs: 58 to 78 s each on 16 vCPUs (AMD EPYC).", "HSE06 relaxation in VASP (71 atoms): 962 s on 32 vCPUs (AMD EPYC).", "HSE06 force constants in VASP, 2 runs (71 atoms): 921 to 1,188 s each on 32 vCPUs (AMD EPYC, Intel Xeon).", "PBEsol relaxation in VASP (71 atoms): 187 s on 16 vCPUs (AMD EPYC).", "PBEsol force constants in VASP (71 atoms): 410 s on 16 vCPUs (Intel Xeon)."]}